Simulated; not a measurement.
{"formula": "Cu5F8", "space_group": "C2/m", "property": "electric field gradients and quadrupole couplings", "method": {"name": "r²SCAN+U (U = 3 eV on Cu)", "program": "dft", "known_error": "In our tests on 74 crystals, none a known magnet or with a U, 83 quadrupole couplings lay typically 10% from the measured ones, but small ones can be far off, and in four salts with nearly degenerate d orbitals Fe's Mössbauer splittings were mostly 1.6 to 3 times too large."}, "notes": ["The gradients are for atoms at rest. Vzz is the tensor's principal value of largest size. A coupling is the size of eQVzz/h, for the isotope's tabulated quadrupole moment Q (Stone, IAEA, INDC(NDS)-0833, 2021). A site's number counts its element's sites in the structure's order.", "The gradients are those of the magnetic state, whose order, uneven filling of the orbitals or slight distortion can give a site a gradient or an asymmetry that the structure's symmetry forbids. Where it makes a site's atoms differ, the largest is given. An NQR line leaves out the hyperfine field of that order, which would split it.", "The remaining notes are on the crystal's structure and ground state.", "In our tests on five chlorides and bromides, the gap in r²SCAN with a U was up to 1.5 eV too narrow. We have tested no fluoride, whose gap may be several eV too narrow.", "r²SCAN+U can choose the wrong magnetic order, or give one to a crystal that really has none."], "caution": "Some of these results are doubtful; see the notes after them.", "structure": {"cell": {"a": 9.025, "b": 6.008, "c": 7.149, "beta": 126.73}, "sites": [["Cu", "2a", 0, 0, 0], ["Cu", "4h", 0, 0.2516, 0.5], ["Cu", "4i", 0.3464, 0, -0.0264], ["F", "4i", 0.1731, 0, 0.6206], ["F", "4i", 0.3273, 0, 0.3514], ["F", "8j", 0.0431, 0.2183, 0.8441]], "relaxed_in": "r²SCAN+U (U = 3 eV on Cu)", "starting_structure": "a calculated one from the Alexandria database"}, "values": {"sites": {"Cu1": {"Vzz_1e21_V_per_m2": -17.8, "asymmetry": 0.11, "Vzz_axis": "at 89° to its shortest bond (to F)", "isotope": "63Cu", "quadrupole_coupling_size_MHz": 94.4, "highest_NQR_line_MHz": 47.3}, "Cu2": {"Vzz_1e21_V_per_m2": -25.1, "asymmetry": 0.19, "Vzz_axis": "along c", "isotope": "63Cu", "quadrupole_coupling_size_MHz": 133, "highest_NQR_line_MHz": 67.1}, "Cu3": {"Vzz_1e21_V_per_m2": 9.11, "asymmetry": 0.04, "Vzz_axis": "at 88° to its shortest bond (to F)", "isotope": "63Cu", "quadrupole_coupling_size_MHz": 48.5, "highest_NQR_line_MHz": 24.3}, "F1": {"Vzz_1e21_V_per_m2": -7.69, "asymmetry": 0.46}, "F2": {"Vzz_1e21_V_per_m2": -8.78, "asymmetry": 0.49}, "F3": {"Vzz_1e21_V_per_m2": -7.15, "asymmetry": 0.98}}}, "ground_state": {"method": "r²SCAN+U", "program": "dft", "energy_above_hull_meV_per_atom": 109, "magnetic_order": "antiferromagnetic", "kind_of_order_is_decided_in_this_method": false}, "notes_on_the_results": {"notes": ["By Löwdin's projections, Cu1's d orbitals hold 9.20 electrons, and dxy + dx²−y² − (dxz + dyz)/2 − dz² is −0.72, with z along the axis of Vzz; Cu2's d orbitals hold 9.18 electrons, and dxy + dx²−y² − (dxz + dyz)/2 − dz² is −0.76, with z along the axis of Vzz; Cu3's d orbitals hold 9.88 electrons, and dxy + dx²−y² − (dxz + dyz)/2 − dz² is +0.01, with z along the axis of Vzz. These counts move charge from anions to cations, so they compare only between sites with like neighbours, and to about 0.03 electron. A positive imbalance makes Vzz more positive, but uneven p orbitals, which aren't counted, often outweigh it.", "Where the asymmetry is near 1, Vzz's sign and axis say little.", "The remaining notes are on the crystal's structure and ground state.", "The crystal's relaxation moved far from the starting structure.", "Started from a learned potential's guess instead, DFT relaxes the crystal into another form, with space group P-1 and 12.10 Å³ per atom, which is 11 meV per atom lower, and which the energy above the hull doesn't count.", "The lowest calculated mixture of competing phases rests on the fitted energy of Cu, with which that metal's compounds are usually off by 0.1 eV for each of its atoms, and seldom by over 0.3. Alloys and other metal-rich compounds of Cu are left out in r²SCAN+U, and one of them might lower the mixture.", "The magnetic order is undecided, since the lowest states are too close to rank with confidence.", "The gap depends on the order: in r²SCAN+U and on the same k-points, another state, with a net moment of 3.0 μB per formula unit, has a gap that is 0.13 eV narrower.", "The electrons with a U may settle in several states, and this is the lowest that a search found in this cell."]}, "run_times": {"this_property": ["r²SCAN+U single point with electric field gradients (26 atoms, 126 k-points, spin-polarised): 77 s on 16 vCPUs (AMD EPYC).", "r²SCAN+U single point (26 atoms, 126 k-points, spin-polarised): 88 s on 16 vCPUs (AMD EPYC).", "Together these used 44 vCPU-minutes."]}}